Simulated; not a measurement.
{"formula": "Sr3NiOs2O9", "space_group": "P-3m1", "property": "refractive index and optical absorption", "method": {"name": "r²SCAN+U by independent particles, moved to HSE06's gap, without excitons, local fields, phonons or spin–orbit coupling", "program": "dft", "known_error": "We have no test on magnets, and in our tests on 54 other crystals with direct gaps over 1.2 eV, it missed the refractive index measured below the gap by 3% on average."}, "notes": ["Spin–orbit coupling, which is left out, may change the gap and this spectrum.", "The onsets share the error of HSE06's gap. In our tests on 44 magnetic insulators of 3d metals, HSE06 missed the measured gap, mostly an edge of absorption, by 0.7 eV on average, and was usually too wide.", "The remaining notes are on the crystal's structure and ground state.", "With spin–orbit coupling a gap in r²SCAN+U is usually too narrow, so it needn't be nearer the real one than the gap without.", "The magnetic orders were compared without spin–orbit coupling, which is strong on Os, and can change which is lowest.", "r²SCAN+U can choose the wrong magnetic order, or give one to a crystal that really has none."], "caution": "Some of these results are doubtful; see the notes after them.", "structure": {"cell": {"a": 5.576, "c": 6.844}, "sites": [["Sr", "1a", 0, 0, 0], ["Sr", "2d", "1/3", "2/3", 0.348], ["Ni", "1b", 0, 0, 0.5], ["Os", "2d", "1/3", "2/3", 0.8331], ["O", "3e", 0.5, 0, 0], ["O", "6i", 0.1708, 0.8292, 0.6729]], "relaxed_in": "r²SCAN+U (U = 2.4 eV on Ni)", "starting_structure": "a calculated one from the Alexandria database"}, "values": {"refractive_index_at_long_wavelengths": 2.47, "electronic_permittivity": 6.1, "refractive_index_at_589_nm": 2.8, "refractive_index_at_589_nm_by_polarisation": {"across c": 2.81, "along c": 2.76}, "birefringence_at_long_wavelengths": 0.006, "birefringence_at_589_nm": 0.05, "abbe_number": null, "onset_of_direct_absorption_at_1_per_μm_eV": 2.43, "onset_above_band_gap_eV": 0.03, "onset_of_direct_absorption_at_10_per_μm_eV": 2.53, "direct_absorption_at_589_nm_per_μm": 0, "efficiency_of_an_ideal_solar_cell_0.5_μm_thick_by_direct_absorption_percent": 13.6}, "ground_state": {"method": "r²SCAN+U", "program": "dft", "energy_above_hull_meV_per_atom": 0, "magnetic_order": "antiferromagnetic"}, "notes_on_the_results": {"notes": ["Every transition is moved up by 1.24 eV, which makes the least direct gap 2.40 eV, as in HSE06. That is also its band gap.", "The transition across r²SCAN+U's least direct gap is forbidden or nearly so: its Kane energy 2|p|²/m is under 0.01 eV. The first transition at that point whose mean Kane energy is 1 eV or more lies 1.86 eV higher.", "The polarisations' onsets lie close together: their spread, from where one reaches 1 per μm to where all do, is 0.05 eV.", "Up to 9 eV, the mean ε₂, smoothed by 0.1 eV, has peaks of 8.7 at 3.3 eV, 4.6 at 4.3 eV, 5.3 at 5.7 eV and 3.9 at 7.7 eV.", "The mean index rises by 0.6818 from 656 to 486 nm, for an Abbe number of 2.6, which doesn't count, since the crystal absorbs at or near those wavelengths.", "Sunlight (AM1.5G) offers 7.6 mA/cm² above the band gap of 2.40 eV, of which a film 500 nm thick on a mirror, with no reflection at its front, absorbs 7.0. With only the radiative loss of a perfect absorber with that gap, a film's efficiency would be 13.6%. That is as uncertain as the absorption near the edge.", "The shift exceeds the gap that it corrects, so the strength of the absorption near the edge is uncertain. Where that absorption is strong, the index is uncertain too, even at long wavelengths. In a magnet one shift for all transitions is crude, and those within an ion's own shell, which colour many such crystals, are missing. If p, d or f levels of Os form a band edge, spin–orbit coupling mixes them, which can brighten a weak or forbidden transition, though not one that parity forbids.", "HSE06 can hold up moments and open a false gap in a compound of a 4d or 5d metal that is really a metal, as many ruthenates and molybdates are.", "The remaining notes are on the crystal's structure and ground state.", "The ground state's band edges weren't searched for again with spin–orbit coupling, so its gap with that may be too wide.", "The crystal has moments on Os, which has no U, and in our tests on such compounds the gap in r²SCAN+U was typically a third of HSE06's."]}, "run_times": {"this_property": ["HSE06 single point with band energies (30 atoms, 36 k-points, bands at 3 k-points, spin-polarised): 71 s on 16 vCPUs (AMD EPYC).", "r²SCAN+U single point with independent-particle optics (30 atoms, 144 k-points, 277 bands, k·p interpolation between the k-points, spin-polarised): 74 s on 16 vCPUs (Intel Xeon).", "r²SCAN+U single point with independent-particle optics (30 atoms, 144 k-points, 1 k-point for the optics, 98 empty bands, spin-polarised): 33 s on 16 vCPUs (AMD EPYC).", "Together these used 47 vCPU-minutes."]}}